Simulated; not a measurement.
{"formula": "CsAu2AsSe4", "space_group": "I222", "property": "Mössbauer parameters", "of": {"nucleus": "197Au"}, "method": {"name": "r²SCAN+rVV10", "program": "dft", "known_error": "Those of linear gold(I) were 11 to 38% too small, and those of square-planar gold(III) up to 1.9 mm/s off, most of all where the measured one is near zero."}, "notes": ["Spin–orbit coupling is left out, which can move the gradients at and beside Au. In our tests it moved some heavy elements' by next to nothing, and Bi's in Bi₂Se₃ by over half."], "caution": "The crystal's structure or ground state is in some doubt; see the notes after the results.", "structure": {"cell": {"a": 6.475, "b": 8.412, "c": 9.067}, "sites": [["Cs", "2a", 0, 0, 0], ["Au", "4j", 0, 0.5, 0.1667], ["As", "2c", 0, 0, 0.5], ["Se", "8k", 0.1974, 0.1692, 0.3479]], "relaxed_in": "r²SCAN+rVV10", "starting_structure": "a calculated one from the Alexandria database"}, "values": {"sites": {"Au": {"isomer_shift_mm_per_s": null, "quadrupole_splitting_mm_per_s": -4.64, "Vzz_1e21_V_per_m2": -43.2, "asymmetry": 0.28, "Vzz_axis": "towards a neighbouring Se"}}}, "ground_state": {"method": "r²SCAN+rVV10", "program": "dft", "energy_above_hull_meV_per_atom": 57, "magnetic_order": "none"}, "notes_on_the_results": {"notes": ["The parameters are for atoms at rest. Velocities are for the γ ray of 77.3 keV. The splitting has the sign of eQVzz, for the ground level's tabulated quadrupole moment Q of +547 mb (Stone, IAEA, INDC(NDS)-0833, 2021).", "At Au the isomer shift comes out as +2.07 mm/s.", "By Löwdin's projections in the DFT code, Au's d orbitals hold 9.70 electrons, and dxy + dx²−y² − (dxz + dyz)/2 − dz² is +0.21, with z along the axis of Vzz. These counts move charge from anions to cations, so they compare only between sites with like neighbours, and to about 0.03 electron. A positive imbalance makes Vzz more positive, but uneven p orbitals, which aren't counted, often outweigh it.", "The isomer shift is against a source in Pt, from the density at the nucleus by a straight line that is fitted to the measured shifts of 12 sites. It misses those by nearly a fifth of their range, so the shift isn't given as a value.", "The remaining notes are on the crystal's structure and ground state.", "At its size, the gap in r²SCAN+rVV10 is typically 20 to 40% too narrow, by our tests, and can be under half the real one."]}, "run_times": {"this_property": ["r²SCAN+rVV10 single point with electric field gradients (8 atoms, 144 k-points): 29 s on 4 vCPUs (Intel Xeon).", "r²SCAN+rVV10 single point (8 atoms, 144 k-points): 41 s on 4 vCPUs (Intel Xeon).", "Together these used 4.7 vCPU-minutes."]}}